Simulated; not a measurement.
{"material": "monolayer PtTe₂ on Sb(0001)", "family": "contacts to monolayer semiconductors", "design": {"channel": "1T-PtTe2", "contact": "Sb", "face": null}, "system": "monolayer PtTe₂ on Sb(0001)", "channel": "PtTe₂", "contact": "Sb", "contact_structure": "arsenic type", "contact_face": "(0001)", "method": "One unstrained sheet on a slab of the contact, relaxed in r²SCAN+rVV10 by our DFT code, with 0.1 eV of Gaussian smearing, from a structure that the learned potential PET-MAD had chosen and relaxed. The free sheet's HSE06 band edges, with spin–orbit shifts from r²SCAN in VASP, are placed by the electrostatic potential at the sheet's innermost atoms. The values are the cells' weighted mean.", "check_against_measurements": {"summary": "Against published spectra of 18 monolayers on clean conductors (such as those of Bruix et al.), hole barriers were 0.20 eV off (root mean square, and 0.64 at worst), and the change from one channel to another 0.13 eV off, while three monolayer transistors' electron barriers (Xing et al. and Liu et al.) were 0.16 to 0.63 eV under the calculated ones. The change from one contact to another is much less sure: in those spectra it was 0.23 eV off, no better than predicting no change (0.20), and in devices, mostly of thicker flakes that were calculated as one sheet, it was 0.34 eV off against 0.42, a gain that rests on one laboratory's series, with only 5 of 14 large calculated changes measured at half their size or more. One more measured contact gave no result, as its relaxation didn't settle. A later comparison, with one spectrum each of MoSSe, WSSe, PtTe₂, phosphorene, arsenene and PbI₂ (such as that of Sakano et al.), was worse: their hole barriers were 0.38 eV off (0.73 for phosphorene), and a change of channel 0.41 eV, against 0.73 for predicting none. Beyond those, only the dichalcogenides of Mo and W, PtSe₂, InSe and GaSe were compared. The other properties, the metallic compounds and most of the other contacts weren't.", "properties": {"electron barrier": {"bar": "missed, with an error of 0.23 eV in a change of contact in spectra, against 0.20 for predicting no change, though it met the bar in devices and, over all the spectra, for a change of channel", "least_change_taken_as_resolved": "0.45 eV"}, "hole barrier": {"bar": "missed, with an error of 0.23 eV in a change of contact in spectra, against 0.20 for predicting no change, though it met the bar in devices and, over all the spectra, for a change of channel", "least_change_taken_as_resolved": "0.45 eV"}}, "failed": {"a barrier's change between two contacts, against spectra": "an error in a change of 0.23 eV, against a bar of 0.40 and 0.20 for predicting no change, though it beat that against devices"}}, "limits": "This is an ideal, clean and static contact to an undoped sheet, unlike a metal that is evaporated straight onto one. The free sheet's edges are moved rigidly, which leaves out the contact's screening of the gap and the mixing of their states. Barriers read from transistors can be far lower. Only pure Fe, Co and Ni have spin, and no charge density wave is looked for, though a contact's free top layer can relax into one. The sheet can shift one thin slab's work function by up to about 0.3 eV.", "definitions": "The electron barrier is the sheet's conduction edge less the Fermi level, and the hole barrier the Fermi level less its valence edge. The spacing is between the two facing planes of atoms. The work of separation parts the two without letting either relax.", "free_sheet": {"structure": "1T", "lattice_A": [3.959, 3.959], "ionisation_energy_eV": 4.578, "electron_affinity_eV": 3.926}, "values": {"electron_barrier_eV": 0.412, "hole_barrier_eV": 0.239, "work_function_of_slab_underside_eV": 4.356, "vacuum_level_change_on_adding_sheet_eV": -0.05, "rigid_work_of_separation_J_per_m2": 0.31, "spacing_between_outer_planes_A": 3.18}, "cells": [{"contact_thickness": "6 planes", "contact_strains": [0.0148, 0.0148], "area_A2": 217.14, "weight": 0.5, "values": {"electron_barrier_eV": 0.401, "hole_barrier_eV": 0.25, "work_function_of_slab_underside_eV": 4.344, "vacuum_level_change_on_adding_sheet_eV": -0.046, "rigid_work_of_separation_J_per_m2": 0.307, "spacing_between_outer_planes_A": 3.192}, "largest_force_eV_per_A": 0.006, "structure_from_learned_potential": {"cell_A": [[15.834, 0.0, 0.0], [-7.917, 13.713, 0.0], [0.0, 0.0, 29.258]], "symbols": ["Te", "Pt", "Te", "Te", "Pt", "Te", "Te", "Pt", "Te", "Te", "Pt", "Te", "Te", "Pt", "Te", "Te", "Pt", "Te", "Te", "Pt", "Te", "Te", "Pt", "Te", "Te", "Pt", "Te", "Te", "Pt", "Te", "Te", "Pt", "Te", "Te", "Pt", "Te", "Te", "Pt", "Te", "Te", "Pt", "Te", "Te", "Pt", "Te", "Te", "Pt", "Te", "Sb", "Sb", "Sb", "Sb", "Sb", "Sb", "Sb", "Sb", "Sb", "Sb", "Sb", "Sb", "Sb", "Sb", "Sb", "Sb", "Sb", "Sb", "Sb", "Sb", "Sb", "Sb", "Sb", "Sb", "Sb", "Sb", "Sb", "Sb", "Sb", "Sb", "Sb", "Sb", "Sb", "Sb", "Sb", "Sb", "Sb", "Sb", "Sb", "Sb", "Sb", "Sb", "Sb", "Sb", "Sb", "Sb", "Sb", "Sb", "Sb", "Sb", "Sb", "Sb", "Sb", "Sb", "Sb", "Sb", "Sb", "Sb", "Sb", "Sb", "Sb", "Sb", "Sb", "Sb", "Sb", "Sb", "Sb", "Sb", "Sb", "Sb", "Sb", "Sb", "Sb", "Sb", "Sb", "Sb", "Sb", "Sb"], "positions_A": [[1.19, 12.845, 22.078], [1.179, 15.137, 20.658], [3.198, 14.035, 19.282], [-0.814, 16.258, 22.074], [-0.78, 18.538, 20.616], [1.24, 17.421, 19.23], [-2.714, 19.701, 22.07], [-2.732, 21.963, 20.606], [-0.762, 20.81, 19.157], [-4.669, 23.142, 22.073], [-4.728, 25.42, 20.651], [-2.769, 24.275, 19.206], [5.145, 12.799, 22.142], [5.141, 15.134, 20.805], [7.101, 14.004, 19.375], [3.101, 16.29, 22.157], [3.186, 18.567, 20.715], [5.22, 17.423, 19.408], [1.164, 19.7, 22.064], [1.213, 21.955, 20.603], [3.251, 20.824, 19.237], [-0.759, 23.071, 22.045], [-0.79, 25.375, 20.678], [1.185, 24.26, 19.206], [9.132, 12.71, 22.144], [9.112, 15.059, 20.813], [11.043, 13.93, 19.292], [7.142, 16.227, 22.258], [7.183, 18.536, 20.846], [9.112, 17.335, 19.417], [5.161, 19.715, 22.181], [5.211, 21.955, 20.685], [7.218, 20.766, 19.333], [3.196, 23.059, 22.074], [3.185, 25.34, 20.656], [5.192, 24.218, 19.212], [13.09, 12.764, 22.082], [13.065, 15.069, 20.667], [15.05, 13.961, 19.202], [11.138, 16.202, 22.169], [11.13, 18.508, 20.728], [13.059, 17.341, 19.24], [9.213, 19.721, 22.185], [9.183, 21.968, 20.686], [11.117, 20.759, 19.246], [7.203, 23.127, 22.099], [7.161, 25.385, 20.633], [9.153, 24.245, 19.21], [0.05, -0.032, 16.056], [4.303, 1.092, 16.099], [1.22, 4.273, 16.045], [-1.894, 7.4, 16.076], [-4.873, 10.539, 16.092], [8.518, 2.092, 16.102], [5.481, 5.316, 16.08], [2.43, 8.465, 16.09], [-0.619, 11.605, 16.135], [12.753, 3.125, 16.047], [9.699, 6.312, 16.076], [6.722, 9.475, 16.085], [3.67, 12.601, 16.093], [4.28, 10.172, 14.583], [8.55, 11.225, 14.573], [13.411, 0.652, 14.6], [10.32, 3.845, 14.583], [7.302, 7.036, 14.56], [-3.033, 12.32, 14.619], [1.865, 1.78, 14.603], [-1.253, 4.934, 14.597], [-4.308, 8.086, 14.579], [1.218, 13.331, 14.62], [6.111, 2.839, 14.595], [3.052, 6.023, 14.576], [-0.03, 9.159, 14.615], [6.09, 11.955, 12.295], [-5.481, 13.01, 12.295], [-0.609, 2.461, 12.295], [12.18, 5.626, 12.295], [9.135, 8.79, 12.295], [6.699, 0.352, 12.295], [3.654, 3.516, 12.295], [0.609, 6.681, 12.295], [-2.436, 9.845, 12.295], [10.962, 1.406, 12.295], [7.917, 4.571, 12.295], [4.872, 7.736, 12.295], [1.827, 10.9, 12.295], [2.436, 8.439, 10.816], [6.699, 9.494, 10.816], [3.654, 12.658, 10.816], [8.526, 2.11, 10.816], [5.481, 5.274, 10.816], [-4.872, 10.548, 10.816], [7.917, 13.713, 10.816], [12.789, 3.164, 10.816], [9.744, 6.329, 10.816], [-0.609, 11.603, 10.816], [4.263, 1.055, 10.816], [1.218, 4.219, 10.816], [-1.827, 7.384, 10.816], [4.263, 10.197, 8.474], [8.526, 11.252, 8.474], [13.398, 0.703, 8.474], [10.353, 3.868, 8.474], [7.308, 7.032, 8.474], [-3.045, 12.306, 8.474], [1.827, 1.758, 8.474], [-1.218, 4.923, 8.474], [-4.263, 8.087, 8.474], [1.218, 13.361, 8.474], [6.09, 2.813, 8.474], [3.045, 5.977, 8.474], [0.0, 9.142, 8.474], [0.609, 6.681, 7.0], [4.872, 7.736, 7.0], [1.827, 10.9, 7.0], [6.699, 0.352, 7.0], [3.654, 3.516, 7.0], [9.135, 8.79, 7.0], [6.09, 11.955, 7.0], [10.962, 1.406, 7.0], [7.917, 4.571, 7.0], [-2.436, 9.845, 7.0], [-5.481, 13.01, 7.0], [-0.609, 2.461, 7.0], [12.18, 5.626, 7.0]]}, "structure_after_dft": {"cell_A": [[15.834, 0.0, 0.0], [-7.917, 13.713, 0.0], [0.0, 0.0, 29.258]], "symbols": ["Te", "Pt", "Te", "Te", "Pt", "Te", "Te", "Pt", "Te", "Te", "Pt", "Te", "Te", "Pt", "Te", "Te", "Pt", "Te", "Te", "Pt", "Te", "Te", "Pt", "Te", "Te", "Pt", "Te", "Te", "Pt", "Te", "Te", "Pt", "Te", "Te", "Pt", "Te", "Te", "Pt", "Te", "Te", "Pt", "Te", "Te", "Pt", "Te", "Te", "Pt", "Te", "Sb", "Sb", "Sb", "Sb", "Sb", "Sb", "Sb", "Sb", "Sb", "Sb", "Sb", "Sb", "Sb", "Sb", "Sb", "Sb", "Sb", "Sb", "Sb", "Sb", "Sb", "Sb", "Sb", "Sb", "Sb", "Sb", "Sb", "Sb", "Sb", "Sb", "Sb", "Sb", "Sb", "Sb", "Sb", "Sb", "Sb", "Sb", "Sb", "Sb", "Sb", "Sb", "Sb", "Sb", "Sb", "Sb", "Sb", "Sb", "Sb", "Sb", "Sb", "Sb", "Sb", "Sb", "Sb", "Sb", "Sb", "Sb", "Sb", "Sb", "Sb", "Sb", "Sb", "Sb", "Sb", "Sb", "Sb", "Sb", "Sb", "Sb", "Sb", "Sb", "Sb", "Sb", "Sb", "Sb", "Sb", "Sb"], "positions_A": [[1.183, 12.837, 22.02], [1.172, 15.132, 20.624], [3.198, 14.046, 19.28], [-0.826, 16.261, 22.002], [-0.791, 18.527, 20.54], [1.245, 17.409, 19.204], [-2.715, 19.696, 21.978], [-2.739, 21.953, 20.524], [-0.769, 20.798, 19.095], [-4.663, 23.13, 21.992], [-4.732, 25.417, 20.608], [-2.779, 24.288, 19.166], [5.138, 12.78, 22.091], [5.134, 15.129, 20.802], [7.086, 14.019, 19.38], [3.082, 16.289, 22.12], [3.184, 18.558, 20.684], [5.231, 17.415, 19.429], [1.146, 19.698, 21.974], [1.209, 21.944, 20.522], [3.268, 20.802, 19.208], [-0.766, 23.056, 21.944], [-0.797, 25.371, 20.626], [1.178, 24.261, 19.165], [9.122, 12.686, 22.09], [9.098, 15.051, 20.807], [11.015, 13.931, 19.285], [7.133, 16.216, 22.252], [7.177, 18.527, 20.856], [9.082, 17.318, 19.435], [5.147, 19.718, 22.148], [5.21, 21.942, 20.648], [7.217, 20.738, 19.336], [3.181, 23.047, 21.992], [3.176, 25.332, 20.605], [5.192, 24.206, 19.19], [13.08, 12.752, 22.02], [13.049, 15.06, 20.63], [15.037, 13.956, 19.187], [11.135, 16.195, 22.128], [11.116, 18.495, 20.691], [13.027, 17.322, 19.209], [9.22, 19.72, 22.149], [9.179, 21.956, 20.647], [11.095, 20.74, 19.213], [7.201, 23.122, 22.042], [7.156, 25.377, 20.594], [9.147, 24.24, 19.191], [0.069, -0.026, 16.024], [4.314, 1.101, 16.074], [1.222, 4.284, 16.01], [-1.904, 7.399, 16.053], [-4.865, 10.546, 16.07], [8.522, 2.082, 16.076], [5.483, 5.323, 16.056], [2.421, 8.473, 16.061], [-0.621, 11.606, 16.114], [12.754, 3.112, 16.012], [9.698, 6.303, 16.053], [6.728, 9.479, 16.058], [3.681, 12.597, 16.068], [4.287, 10.17, 14.561], [8.556, 11.223, 14.55], [13.421, 0.645, 14.568], [10.314, 3.843, 14.557], [7.302, 7.039, 14.541], [-3.031, 12.326, 14.601], [1.874, 1.787, 14.573], [-1.259, 4.935, 14.568], [-4.32, 8.084, 14.562], [1.224, 13.324, 14.602], [6.115, 2.849, 14.575], [3.058, 6.034, 14.549], [-0.039, 9.16, 14.596], [6.09, 11.955, 12.3], [-5.481, 13.01, 12.3], [-0.609, 2.461, 12.3], [12.18, 5.626, 12.3], [9.135, 8.79, 12.3], [6.699, 0.352, 12.3], [3.654, 3.516, 12.3], [0.609, 6.681, 12.3], [-2.436, 9.845, 12.3], [10.962, 1.406, 12.3], [7.917, 4.571, 12.3], [4.872, 7.736, 12.3], [1.827, 10.9, 12.3], [2.436, 8.439, 10.828], [6.699, 9.494, 10.828], [3.654, 12.658, 10.828], [8.526, 2.11, 10.828], [5.481, 5.274, 10.828], [-4.872, 10.548, 10.828], [7.917, 13.713, 10.828], [12.789, 3.164, 10.828], [9.744, 6.329, 10.828], [-0.609, 11.603, 10.828], [4.263, 1.055, 10.828], [1.218, 4.219, 10.828], [-1.827, 7.384, 10.828], [4.263, 10.197, 8.558], [8.526, 11.252, 8.558], [13.398, 0.703, 8.558], [10.353, 3.868, 8.558], [7.308, 7.032, 8.558], [-3.045, 12.306, 8.558], [1.827, 1.758, 8.558], [-1.218, 4.923, 8.558], [-4.263, 8.087, 8.558], [1.218, 13.361, 8.558], [6.09, 2.813, 8.558], [3.045, 5.977, 8.558], [0.0, 9.142, 8.558], [0.609, 6.681, 7.069], [4.872, 7.736, 7.069], [1.827, 10.9, 7.069], [6.699, 0.352, 7.069], [3.654, 3.516, 7.069], [9.135, 8.79, 7.069], [6.09, 11.955, 7.069], [10.962, 1.406, 7.069], [7.917, 4.571, 7.069], [-2.436, 9.845, 7.069], [-5.481, 13.01, 7.069], [-0.609, 2.461, 7.069], [12.18, 5.626, 7.069]]}}, {"contact_thickness": "8 planes", "contact_strains": [0.0148, 0.0148], "area_A2": 217.14, "weight": 0.5, "values": {"electron_barrier_eV": 0.422, "hole_barrier_eV": 0.229, "work_function_of_slab_underside_eV": 4.369, "vacuum_level_change_on_adding_sheet_eV": -0.053, "rigid_work_of_separation_J_per_m2": 0.312, "spacing_between_outer_planes_A": 3.167}, "largest_force_eV_per_A": 0.004, "structure_from_learned_potential": {"cell_A": [[15.834, 0.0, 0.0], [-7.917, 13.713, 0.0], [0.0, 0.0, 33.083]], "symbols": ["Te", "Pt", "Te", "Te", "Pt", "Te", "Te", "Pt", "Te", "Te", "Pt", "Te", "Te", "Pt", "Te", "Te", "Pt", "Te", "Te", "Pt", "Te", "Te", "Pt", "Te", "Te", "Pt", "Te", "Te", "Pt", "Te", "Te", "Pt", "Te", "Te", "Pt", "Te", "Te", "Pt", "Te", "Te", "Pt", "Te", "Te", "Pt", "Te", "Te", "Pt", "Te", "Sb", "Sb", "Sb", "Sb", "Sb", "Sb", "Sb", "Sb", "Sb", "Sb", "Sb", "Sb", "Sb", "Sb", "Sb", "Sb", "Sb", "Sb", "Sb", "Sb", "Sb", "Sb", "Sb", "Sb", "Sb", "Sb", "Sb", "Sb", "Sb", "Sb", "Sb", "Sb", "Sb", "Sb", "Sb", "Sb", "Sb", "Sb", "Sb", "Sb", "Sb", "Sb", "Sb", "Sb", "Sb", "Sb", "Sb", "Sb", "Sb", "Sb", "Sb", "Sb", "Sb", "Sb", "Sb", "Sb", "Sb", "Sb", "Sb", "Sb", "Sb", "Sb", "Sb", "Sb", "Sb", "Sb", "Sb", "Sb", "Sb", "Sb", "Sb", "Sb", "Sb", "Sb", "Sb", "Sb", "Sb", "Sb", "Sb", "Sb", "Sb", "Sb", "Sb", "Sb", "Sb", "Sb", "Sb", "Sb", "Sb", "Sb", "Sb", "Sb", "Sb", "Sb", "Sb", "Sb", "Sb", "Sb", "Sb", "Sb", "Sb", "Sb", "Sb", "Sb"], "positions_A": [[1.189, 12.843, 25.884], [1.178, 15.136, 24.465], [3.201, 14.036, 23.095], [-0.815, 16.26, 25.878], [-0.781, 18.537, 24.415], [1.242, 17.418, 23.035], [-2.711, 19.702, 25.872], [-2.734, 21.96, 24.403], [-0.764, 20.808, 22.953], [-4.668, 23.139, 25.876], [-4.729, 25.418, 24.457], [-2.771, 24.276, 23.008], [5.143, 12.791, 25.953], [5.14, 15.132, 24.626], [7.1, 14.007, 23.193], [3.095, 16.29, 25.97], [3.184, 18.566, 24.524], [5.223, 17.42, 23.229], [1.159, 19.701, 25.864], [1.211, 21.954, 24.4], [3.253, 20.82, 23.042], [-0.761, 23.066, 25.843], [-0.791, 25.373, 24.484], [1.183, 24.262, 23.008], [9.13, 12.702, 25.955], [9.11, 15.057, 24.634], [11.038, 13.933, 23.105], [7.14, 16.223, 26.083], [7.181, 18.534, 24.671], [9.107, 17.332, 23.239], [5.154, 19.717, 25.996], [5.208, 21.954, 24.494], [7.215, 20.758, 23.149], [3.19, 23.056, 25.876], [3.183, 25.339, 24.461], [5.191, 24.216, 23.019], [13.089, 12.762, 25.889], [13.064, 15.068, 24.476], [15.048, 13.96, 23.009], [11.141, 16.202, 25.984], [11.129, 18.506, 24.54], [13.054, 17.339, 23.046], [9.216, 19.723, 26.0], [9.182, 21.966, 24.495], [11.111, 20.753, 23.052], [7.202, 23.127, 25.907], [7.16, 25.384, 24.439], [9.15, 24.243, 23.017], [0.05, -0.033, 19.875], [4.303, 1.09, 19.914], [1.221, 4.274, 19.865], [-1.894, 7.401, 19.893], [-4.872, 10.539, 19.904], [8.516, 2.091, 19.913], [5.481, 5.316, 19.894], [2.43, 8.466, 19.904], [-0.619, 11.605, 19.945], [12.751, 3.125, 19.866], [9.699, 6.311, 19.891], [6.723, 9.475, 19.9], [3.669, 12.601, 19.906], [4.281, 10.173, 18.393], [8.55, 11.226, 18.384], [13.412, 0.652, 18.413], [10.321, 3.844, 18.394], [7.302, 7.035, 18.371], [-3.034, 12.32, 18.426], [1.863, 1.78, 18.417], [-1.253, 4.933, 18.412], [-4.308, 8.084, 18.389], [1.218, 13.331, 18.426], [6.109, 2.838, 18.404], [3.052, 6.022, 18.388], [-0.03, 9.157, 18.424], [6.09, 11.955, 16.121], [-5.481, 13.01, 16.121], [-0.609, 2.461, 16.121], [12.18, 5.626, 16.121], [9.135, 8.79, 16.121], [6.699, 0.352, 16.121], [3.654, 3.516, 16.121], [0.609, 6.681, 16.121], [-2.436, 9.845, 16.121], [10.962, 1.406, 16.121], [7.917, 4.571, 16.121], [4.872, 7.736, 16.121], [1.827, 10.9, 16.121], [2.436, 8.439, 14.646], [6.699, 9.494, 14.646], [3.654, 12.658, 14.646], [8.526, 2.11, 14.646], [5.481, 5.274, 14.646], [-4.872, 10.548, 14.646], [7.917, 13.713, 14.646], [12.789, 3.164, 14.646], [9.744, 6.329, 14.646], [-0.609, 11.603, 14.646], [4.263, 1.055, 14.646], [1.218, 4.219, 14.646], [-1.827, 7.384, 14.646], [4.263, 10.197, 12.282], [8.526, 11.252, 12.282], [13.398, 0.703, 12.282], [10.353, 3.868, 12.282], [7.308, 7.032, 12.282], [-3.045, 12.306, 12.282], [1.827, 1.758, 12.282], [-1.218, 4.923, 12.282], [-4.263, 8.087, 12.282], [1.218, 13.361, 12.282], [6.09, 2.813, 12.282], [3.045, 5.977, 12.282], [0.0, 9.142, 12.282], [0.609, 6.681, 10.811], [4.872, 7.736, 10.811], [1.827, 10.9, 10.811], [6.699, 0.352, 10.811], [3.654, 3.516, 10.811], [9.135, 8.79, 10.811], [6.09, 11.955, 10.811], [10.962, 1.406, 10.811], [7.917, 4.571, 10.811], [-2.436, 9.845, 10.811], [-5.481, 13.01, 10.811], [-0.609, 2.461, 10.811], [12.18, 5.626, 10.811], [2.436, 8.439, 8.477], [6.699, 9.494, 8.477], [3.654, 12.658, 8.477], [8.526, 2.11, 8.477], [5.481, 5.274, 8.477], [-4.872, 10.548, 8.477], [7.917, 13.713, 8.477], [12.789, 3.164, 8.477], [9.744, 6.329, 8.477], [-0.609, 11.603, 8.477], [4.263, 1.055, 8.477], [1.218, 4.219, 8.477], [-1.827, 7.384, 8.477], [-1.218, 4.923, 7.0], [3.045, 5.977, 7.0], [0.0, 9.142, 7.0], [-3.045, 12.306, 7.0], [1.827, 1.758, 7.0], [7.308, 7.032, 7.0], [4.263, 10.197, 7.0], [1.218, 13.361, 7.0], [6.09, 2.813, 7.0], [-4.263, 8.087, 7.0], [8.526, 11.252, 7.0], [13.398, 0.703, 7.0], [10.353, 3.868, 7.0]]}, "structure_after_dft": {"cell_A": [[15.834, 0.0, 0.0], [-7.917, 13.713, 0.0], [0.0, 0.0, 33.083]], "symbols": ["Te", "Pt", "Te", "Te", "Pt", "Te", "Te", "Pt", "Te", "Te", "Pt", "Te", "Te", "Pt", "Te", "Te", "Pt", "Te", "Te", "Pt", "Te", "Te", "Pt", "Te", "Te", "Pt", "Te", "Te", "Pt", "Te", "Te", "Pt", "Te", "Te", "Pt", "Te", "Te", "Pt", "Te", "Te", "Pt", "Te", "Te", "Pt", "Te", "Te", "Pt", "Te", "Sb", "Sb", "Sb", "Sb", "Sb", "Sb", "Sb", "Sb", "Sb", "Sb", "Sb", "Sb", "Sb", "Sb", "Sb", "Sb", "Sb", "Sb", "Sb", "Sb", "Sb", "Sb", "Sb", "Sb", "Sb", "Sb", "Sb", "Sb", "Sb", "Sb", "Sb", "Sb", "Sb", "Sb", "Sb", "Sb", "Sb", "Sb", "Sb", "Sb", "Sb", "Sb", "Sb", "Sb", "Sb", "Sb", "Sb", "Sb", "Sb", "Sb", "Sb", "Sb", "Sb", "Sb", "Sb", "Sb", "Sb", "Sb", "Sb", "Sb", "Sb", "Sb", "Sb", "Sb", "Sb", "Sb", "Sb", "Sb", "Sb", "Sb", "Sb", "Sb", "Sb", "Sb", "Sb", "Sb", "Sb", "Sb", "Sb", "Sb", "Sb", "Sb", "Sb", "Sb", "Sb", "Sb", "Sb", "Sb", "Sb", "Sb", "Sb", "Sb", "Sb", "Sb", "Sb", "Sb", "Sb", "Sb", "Sb", "Sb", "Sb", "Sb", "Sb", "Sb"], "positions_A": [[1.182, 12.837, 25.788], [1.17, 15.131, 24.391], [3.197, 14.048, 23.048], [-0.829, 16.26, 25.77], [-0.792, 18.526, 24.307], [1.244, 17.408, 22.971], [-2.716, 19.696, 25.745], [-2.74, 21.953, 24.29], [-0.77, 20.797, 22.862], [-4.662, 23.13, 25.76], [-4.733, 25.418, 24.375], [-2.78, 24.288, 22.932], [5.137, 12.78, 25.86], [5.133, 15.129, 24.572], [7.084, 14.019, 23.148], [3.08, 16.289, 25.888], [3.183, 18.557, 24.451], [5.231, 17.415, 23.198], [1.144, 19.697, 25.741], [1.209, 21.942, 24.289], [3.268, 20.801, 22.976], [-0.766, 23.054, 25.711], [-0.798, 25.37, 24.393], [1.178, 24.259, 22.932], [9.122, 12.683, 25.858], [9.097, 15.048, 24.576], [11.013, 13.928, 23.052], [7.133, 16.214, 26.021], [7.177, 18.526, 24.625], [9.081, 17.315, 23.204], [5.146, 19.717, 25.917], [5.211, 21.941, 24.416], [7.218, 20.736, 23.104], [3.181, 23.045, 25.76], [3.176, 25.33, 24.372], [5.193, 24.204, 22.957], [13.079, 12.75, 25.789], [13.047, 15.058, 24.398], [15.035, 13.955, 22.953], [11.134, 16.193, 25.897], [11.115, 18.494, 24.459], [13.025, 17.319, 22.975], [9.221, 19.72, 25.918], [9.18, 21.956, 24.414], [11.095, 20.738, 22.979], [7.202, 23.121, 25.811], [7.155, 25.376, 24.362], [9.147, 24.24, 22.958], [0.072, -0.027, 19.817], [4.317, 1.102, 19.866], [1.223, 4.287, 19.802], [-1.908, 7.401, 19.845], [-4.864, 10.547, 19.863], [8.522, 2.08, 19.868], [5.483, 5.325, 19.848], [2.419, 8.474, 19.854], [-0.621, 11.606, 19.906], [12.753, 3.11, 19.804], [9.695, 6.302, 19.845], [6.73, 9.479, 19.851], [3.681, 12.594, 19.86], [4.288, 10.169, 18.353], [8.557, 11.222, 18.342], [13.423, 0.642, 18.362], [10.313, 3.841, 18.349], [7.302, 7.04, 18.332], [-3.031, 12.328, 18.392], [1.877, 1.789, 18.368], [-1.261, 4.936, 18.363], [-4.323, 8.085, 18.355], [1.225, 13.321, 18.394], [6.117, 2.851, 18.368], [3.058, 6.037, 18.341], [-0.042, 9.161, 18.388], [6.09, 11.955, 16.096], [-5.481, 13.01, 16.096], [-0.609, 2.461, 16.096], [12.18, 5.626, 16.096], [9.135, 8.79, 16.096], [6.699, 0.352, 16.096], [3.654, 3.516, 16.096], [0.609, 6.681, 16.096], [-2.436, 9.845, 16.096], [10.962, 1.406, 16.096], [7.917, 4.571, 16.096], [4.872, 7.736, 16.096], [1.827, 10.9, 16.096], [2.436, 8.439, 14.617], [6.699, 9.494, 14.617], [3.654, 12.658, 14.617], [8.526, 2.11, 14.617], [5.481, 5.274, 14.617], [-4.872, 10.548, 14.617], [7.917, 13.713, 14.617], [12.789, 3.164, 14.617], [9.744, 6.329, 14.617], [-0.609, 11.603, 14.617], [4.263, 1.055, 14.617], [1.218, 4.219, 14.617], [-1.827, 7.384, 14.617], [4.263, 10.197, 12.366], [8.526, 11.252, 12.366], [13.398, 0.703, 12.366], [10.353, 3.868, 12.366], [7.308, 7.032, 12.366], [-3.045, 12.306, 12.366], [1.827, 1.758, 12.366], [-1.218, 4.923, 12.366], [-4.263, 8.087, 12.366], [1.218, 13.361, 12.366], [6.09, 2.813, 12.366], [3.045, 5.977, 12.366], [0.0, 9.142, 12.366], [0.609, 6.681, 10.89], [4.872, 7.736, 10.89], [1.827, 10.9, 10.89], [6.699, 0.352, 10.89], [3.654, 3.516, 10.89], [9.135, 8.79, 10.89], [6.09, 11.955, 10.89], [10.962, 1.406, 10.89], [7.917, 4.571, 10.89], [-2.436, 9.845, 10.89], [-5.481, 13.01, 10.89], [-0.609, 2.461, 10.89], [12.18, 5.626, 10.89], [2.436, 8.439, 8.613], [6.699, 9.494, 8.613], [3.654, 12.658, 8.613], [8.526, 2.11, 8.613], [5.481, 5.274, 8.613], [-4.872, 10.548, 8.613], [7.917, 13.713, 8.613], [12.789, 3.164, 8.613], [9.744, 6.329, 8.613], [-0.609, 11.603, 8.613], [4.263, 1.055, 8.613], [1.218, 4.219, 8.613], [-1.827, 7.384, 8.613], [-1.218, 4.923, 7.123], [3.045, 5.977, 7.123], [0.0, 9.142, 7.123], [-3.045, 12.306, 7.123], [1.827, 1.758, 7.123], [7.308, 7.032, 7.123], [4.263, 10.197, 7.123], [1.218, 13.361, 7.123], [6.09, 2.813, 7.123], [-4.263, 8.087, 7.123], [8.526, 11.252, 7.123], [13.398, 0.703, 7.123], [10.353, 3.868, 7.123]]}}], "run_times": ["starting structure from the learned potential PET-MAD, 2 runs (126 to 152 atoms): 52 to 58 s each on 16 vCPUs (AMD EPYC).", "r²SCAN+rVV10 relaxation in our DFT code, 2 runs (126 to 152 atoms): 1,447 to 1,743 s each on 60 vCPUs (AMD EPYC).", "r²SCAN+rVV10 single point in our DFT code, 2 runs (126 to 152 atoms): 282 to 323 s each on 60 vCPUs (AMD EPYC).", "r²SCAN+rVV10 single points on the whole and its two parts in our DFT code, 2 runs (126 to 152 atoms): 376 to 392 s each on 60 vCPUs (AMD EPYC)."]}